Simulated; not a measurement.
{"material": "R-3m LiPb(11-20) on P6₃/mmc Ru(0001)", "family": "joints between two conductors", "design": {"substrate": "Ru", "film": "LiPb", "fit": 1}, "method": "One abrupt interface between two stoichiometric slabs in vacuum, at 0 K, with the film strained to the substrate. Each crystal was relaxed beforehand in r²SCAN+rVV10 in VASP. The learned potential PET-MAD ranked its faces and endings, and with D3 chose the arrangement, and but for a ferromagnet set the film's thinning and inner displacements and each slab's far face, which DFT holds as they are. r²SCAN+rVV10 in our DFT code (PAW, 480 eV, dipole correction) relaxed up to 6 Å on each side of the interface, and the same atoms of each slab alone, for up to three pairs of endings. The values are those of the pair with the highest work of separation less what its two cuts cost in the potential.", "check_against_measurements": {"summary": "The works were compared with published values for 30 pairs. The 6 pairs of solid elements, whose values rest on estimated surface energies, were 0.27 J/m² off (root mean square), but the 24 of a metal on a carbide, nitride or boride, mostly measured as liquid drops and then raised by 28% (the median by which the solid metals' calculated surface energies exceed their liquids' measured surface tensions), were 1.3 J/m² too high on average, and their differences hardly beat predicting none (1.15 against 1.26 J/m²). The work functions of 41 faces, nearly all of elements, were 0.31 eV off, and 0.11 eV too low on average. Works between other compounds, and the distance, are unchecked. About a fifth of the library was added after this comparison: most of its magnets, ordered alloys and semimetals, every crystal of over 24 atoms, and those with Pr, Nd or a noble gas.", "properties": {"work of separation": {"bar": "missed, with an error in a change of 1.18 J/m², against a bar of 0.45 and 1.44 for predicting no change", "least_change_taken_as_resolved": "1.45 J/m²"}, "contact potential": {"bar": "missed, with an error in a change of 0.41 eV, against a bar of 0.30 and 0.82 for predicting no change", "least_change_taken_as_resolved": "0.45 eV"}}}, "warnings": ["Nothing tests whether the two crystals would react, or whether this interface could be grown. Other faces, endings or oxygen contents can give very different values."], "substrate": {"formula": "Ru", "space_group": "P6_3/mmc", "lattice_lengths_A": [2.699, 2.699, 4.267], "face": "(0001)", "cells_in_the_ending": 1, "outer_planes_before_relaxing": "Ru, Ru at 2.1 Å", "bare_work_function_eV": 5.15}, "film": {"formula": "LiPb", "space_group": "R-3m", "lattice_lengths_A": [4.973, 4.973, 6.115], "face": "(11-20)", "cells_in_the_ending": 1, "outer_planes_before_relaxing": "LiPb, LiPb at 2.5 Å", "bare_work_function_eV": 3.87}, "fit": "4 cells of LiPb(11-20) on 11 of Ru(0001), with [1-10-1] along [5-4-10], in 69.4 Å² and 106 atoms; the film is strained by +2.5% and −3.6% in the plane and +0.6% along its normal", "values": {"work_of_separation_J_per_m2": 2.52, "shortest_distance_across_A": 2.65, "contact_potential_eV": -1.28}, "standard_errors": {}, "definitions": {"work_of_separation_J_per_m2": "The energy to part the interface into two relaxed slabs, with the film still strained.", "shortest_distance_across_A": "The shortest distance between an atom of the substrate and one of the film.", "contact_potential_eV": "The film's work function less the substrate's, on the bare faces that join."}, "search": ["the learned potential PET-MAD, with D3's dispersion, relaxed 32 placings, and has a work of separation of 2.54 J/m² for this one", "Ru ends, before relaxing and in one cell of its face, in Ru, Ru at 2.1 Å", "LiPb ends, before relaxing and in one cell of its face, in LiPb, LiPb at 2.5 Å"], "other_endings": [], "bonding": "shortest distance across 2.65 Å (Li–Ru, the film's atom first); contacts within 1.17 times their covalent radii and 0.7 Å of both atoms' shortest: Li–Ru 17.3 per nm² at 2.65–3.02 Å, Pb–Ru 17.3 per nm² at 2.69–3.27 Å", "structure": {"cell_A": [[-1.35, 7.013, 0.0], [-9.447, -2.338, 0.0], [0.0, 0.0, 36.0]], "symbols": "Ru Ru Ru Ru Ru Ru Ru Ru Ru Ru Ru Ru Ru Ru Ru Ru Ru Ru Ru Ru Ru Ru Ru Ru Ru Ru Ru Ru Ru Ru Ru Ru Ru Ru Ru Ru Ru Ru Ru Ru Ru Ru Ru Ru Ru Ru Ru Ru Ru Ru Ru Ru Ru Ru Ru Ru Ru Ru Ru Ru Ru Ru Ru Ru Ru Ru Li Pb Li Pb Li Pb Li Pb Li Pb Li Pb Li Pb Li Pb Li Pb Li Pb Li Pb Li Pb Li Pb Li Pb Li Pb Li Pb Li Pb Li Pb Li Pb Li Pb", "substrate_atoms": 66, "positions_from_the_learned_potential_A": [[-8.1, 1.56, 6.57], [-6.75, 0.78, 8.63], [-8.1, 1.56, 10.78], [-6.75, 0.78, 12.9], [-8.09, 1.57, 15.04], [-6.75, 0.8, 17.16], [-9.45, 3.89, 6.57], [-8.1, 3.12, 8.63], [-9.45, 3.89, 10.78], [-8.09, 3.12, 12.89], [-9.46, 3.89, 15.02], [-8.08, 3.16, 17.08], [-5.4, 1.56, 6.57], [-4.05, 0.78, 8.63], [-5.4, 1.56, 10.78], [-4.05, 0.78, 12.9], [-5.41, 1.56, 15.05], [-4.06, 0.79, 17.1], [-6.75, 3.89, 6.57], [-5.4, 3.12, 8.63], [-6.75, 3.89, 10.78], [-5.4, 3.12, 12.89], [-6.73, 3.91, 15.04], [-5.39, 3.12, 17.14], [-6.75, -0.78, 6.57], [-6.75, 5.45, 8.63], [-6.75, -0.78, 10.78], [-6.75, 5.46, 12.9], [-6.75, -0.77, 15.05], [-6.76, 5.49, 17.12], [-2.7, 1.56, 6.57], [-1.35, 0.78, 8.63], [-2.7, 1.56, 10.78], [-1.35, 0.77, 12.89], [-2.7, 1.54, 15.03], [-1.34, 0.77, 17.14], [-4.05, 3.89, 6.57], [-2.7, 3.12, 8.63], [-4.05, 3.89, 10.78], [-2.7, 3.11, 12.9], [-4.05, 3.89, 15.05], [-2.65, 3.09, 17.09], [-4.05, -0.78, 6.57], [-4.05, 5.45, 8.63], [-4.05, -0.78, 10.78], [-4.05, 5.45, 12.9], [-4.05, -0.78, 15.05], [-4.04, 5.46, 17.14], [-9.45, -0.78, 6.57], [-8.1, -1.56, 8.63], [-9.45, -0.78, 10.78], [-8.1, -1.56, 12.89], [-9.46, -0.78, 15.02], [-8.15, -1.59, 17.08], [-1.35, 3.89, 6.57], [-9.45, 0.78, 8.63], [-1.35, 3.89, 10.78], [-9.44, 0.78, 12.89], [-1.34, 3.88, 15.02], [-9.46, 0.78, 17.1], [-2.7, 6.23, 6.57], [-1.35, 5.45, 8.63], [-2.7, 6.23, 10.78], [-1.36, 5.45, 12.88], [-2.7, 6.23, 15.05], [-1.33, 5.42, 17.08], [-6.24, 4.81, 29.42], [-2.87, 0.13, 29.43], [-3.88, 5.39, 26.91], [-5.23, -0.46, 26.99], [-6.24, 4.8, 24.45], [-2.87, 0.13, 24.45], [-3.87, 5.4, 21.96], [-5.2, -0.49, 22.06], [-6.52, 4.15, 19.42], [-2.91, 0.05, 19.5], [-1.52, 5.98, 29.42], [-7.6, -1.04, 29.43], [-8.6, 4.22, 26.91], [-0.51, 0.71, 26.99], [-1.52, 5.97, 24.45], [-7.59, -1.04, 24.45], [-8.6, 4.22, 21.91], [-0.51, 0.74, 22.08], [-1.35, 6.55, 19.45], [-7.2, -0.88, 19.5], [-5.57, 1.3, 29.42], [-3.55, 3.64, 29.43], [-3.2, 1.88, 26.91], [-5.9, 3.05, 26.99], [-5.56, 1.3, 24.45], [-3.54, 3.63, 24.45], [-3.21, 1.9, 21.93], [-5.91, 3.02, 22.09], [-5.45, 1.44, 19.49], [-3.66, 3.83, 19.49], [-0.85, 2.47, 29.42], [-8.27, 2.47, 29.43], [-7.93, 0.71, 26.91], [-1.18, 4.22, 26.99], [-0.84, 2.46, 24.45], [-8.26, 2.46, 24.45], [-7.92, 0.68, 21.99], [-1.19, 4.25, 22.04], [-1.08, 2.35, 19.48], [-8.52, 2.06, 19.5]], "relaxed_positions_A": [[-8.1, 1.56, 6.57], [-6.75, 0.78, 8.63], [-8.1, 1.56, 10.78], [-6.74, 0.78, 12.93], [-8.09, 1.56, 15.04], [-6.75, 0.79, 17.13], [-9.45, 3.89, 6.57], [-8.1, 3.12, 8.63], [-9.45, 3.89, 10.78], [-8.09, 3.12, 12.92], [-9.45, 3.89, 15.03], [-8.08, 3.16, 17.08], [-5.4, 1.56, 6.57], [-4.05, 0.78, 8.63], [-5.4, 1.56, 10.78], [-4.05, 0.78, 12.93], [-5.41, 1.57, 15.06], [-4.05, 0.78, 17.09], [-6.75, 3.89, 6.57], [-5.4, 3.12, 8.63], [-6.75, 3.89, 10.78], [-5.4, 3.11, 12.92], [-6.72, 3.91, 15.06], [-5.39, 3.13, 17.13], [-6.75, -0.78, 6.57], [-6.75, 5.45, 8.63], [-6.75, -0.78, 10.78], [-6.75, 5.46, 12.92], [-6.75, -0.78, 15.06], [-6.77, 5.49, 17.12], [-2.7, 1.56, 6.57], [-1.35, 0.78, 8.63], [-2.7, 1.56, 10.78], [-1.35, 0.77, 12.93], [-2.69, 1.55, 15.04], [-1.35, 0.78, 17.12], [-4.05, 3.89, 6.57], [-2.7, 3.12, 8.63], [-4.05, 3.89, 10.78], [-2.7, 3.12, 12.93], [-4.05, 3.88, 15.05], [-2.65, 3.09, 17.09], [-4.05, -0.78, 6.57], [-4.05, 5.45, 8.63], [-4.05, -0.78, 10.78], [-4.05, 5.45, 12.93], [-4.05, -0.78, 15.06], [-4.04, 5.45, 17.12], [-9.45, -0.78, 6.57], [-8.1, -1.56, 8.63], [-9.45, -0.78, 10.78], [-8.1, -1.56, 12.92], [-9.44, -0.79, 15.04], [-8.14, -1.6, 17.09], [-1.35, 3.89, 6.57], [-9.45, 0.78, 8.63], [-1.35, 3.89, 10.78], [-9.44, 0.78, 12.92], [-1.34, 3.88, 15.04], [-9.45, 0.78, 17.1], [-2.7, 6.23, 6.57], [-1.35, 5.45, 8.63], [-2.7, 6.23, 10.78], [-1.35, 5.45, 12.91], [-2.69, 6.22, 15.07], [-1.33, 5.42, 17.08], [-6.26, 4.81, 29.58], [-2.88, 0.13, 29.58], [-3.89, 5.39, 27.06], [-5.24, -0.46, 27.14], [-6.25, 4.8, 24.61], [-2.88, 0.13, 24.61], [-3.88, 5.41, 22.09], [-5.22, -0.49, 22.09], [-6.52, 4.19, 19.45], [-2.89, 0.05, 19.5], [-1.53, 5.98, 29.58], [-7.61, -1.04, 29.58], [-8.62, 4.22, 27.06], [-0.52, 0.71, 27.14], [-1.53, 5.97, 24.61], [-7.6, -1.04, 24.61], [-8.63, 4.21, 22.01], [-0.51, 0.74, 22.15], [-1.34, 6.58, 19.47], [-7.23, -0.82, 19.51], [-5.58, 1.3, 29.58], [-3.56, 3.64, 29.58], [-3.22, 1.88, 27.06], [-5.92, 3.05, 27.14], [-5.58, 1.3, 24.61], [-3.55, 3.63, 24.61], [-3.22, 1.88, 22.03], [-5.92, 3.04, 22.13], [-5.47, 1.47, 19.48], [-3.67, 3.82, 19.51], [-0.86, 2.47, 29.58], [-8.28, 2.47, 29.58], [-7.94, 0.72, 27.06], [-1.19, 4.22, 27.14], [-0.85, 2.47, 24.61], [-8.28, 2.47, 24.61], [-7.93, 0.7, 22.1], [-1.21, 4.23, 22.09], [-1.07, 2.34, 19.48], [-8.56, 2.11, 19.51]], "largest_force_eV_per_A": 0.018}, "run_times": ["structure search with the learned potential PET-MAD and D3 (106 atoms): 126 s on 16 vCPUs (AMD EPYC).", "r²SCAN+rVV10 relaxation of a slab in our DFT code, 3 runs (40 to 106 atoms): 75 to 302 s each on 16 vCPUs (AMD EPYC, Intel Xeon).", "r²SCAN+rVV10 single point of a slab in our DFT code, 3 runs (40 to 106 atoms): 28 to 214 s each on 16 vCPUs (AMD EPYC)."]}